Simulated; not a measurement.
{"formula": "YMgScS4", "space_group": "Imma", "property": "elastic stiffness", "method": {"name": "r²SCAN, from the stresses under strains of about 1% with the atoms relaxed, at 0 K", "program": "dft", "known_error": "In our tests of r²SCAN on semiconductors and insulators without moments, the bulk modulus was typically 6% from the measured one (167 crystals), and the shear modulus 4%, mostly too high (57)."}, "notes": ["The constants are the independent ones, in Voigt's notation, with x along a and y in the plane of a and b.", "The first three moduli are a polycrystal's, as Hill's means of Reuss's and Voigt's bounds, and they give the sound speeds and the Debye temperature. The hydrostatic bulk modulus is a single crystal's, in the limit of zero pressure. The minimum conductivity is Cahill's estimate of what vibrations alone would carry in the same solid fully disordered, at high temperature, and isn't the crystal's.", "An elastically stable crystal can still have unstable vibrations.", "The remaining notes are on the crystal's structure and ground state.", "The gap in r²SCAN is typically 20 to 30% too narrow, by our tests."], "values": {"bulk_modulus_GPa": 70.2, "shear_modulus_GPa": 28.1, "young_modulus_GPa": 74.4, "poisson_ratio": 0.32, "elastically_stable": true, "elastic_constants_GPa": {"C11": 110, "C12": 40.4, "C13": 55.4, "C22": 115, "C23": 59.2, "C33": 97.3, "C44": 36.2, "C55": 36.2, "C66": 18.9}, "density_g_per_cm3": 2.94, "hydrostatic_bulk_modulus_GPa": 70.2, "bulk_modulus_bounds_GPa": [70.2, 70.2], "shear_modulus_bounds_GPa": [26.8, 29.4], "universal_anisotropy_index": 0.49, "bulk_over_shear_modulus": 2.5, "young_moduli_along_x_y_z_GPa": [77.9, 78.1, 54.3], "linear_compressibilities_along_x_y_z_per_TPa": [5.1, 4.54, 4.61], "longitudinal_sound_speed_km_per_s": 6.06, "transverse_sound_speed_km_per_s": 3.09, "mean_sound_speed_km_per_s": 3.47, "debye_temperature_K": 362, "minimum_lattice_thermal_conductivity_W_per_m_K": 0.84}, "structure": {"cell": {"a": 7.642, "b": 7.774, "c": 10.908}, "sites": [["Y", "4a", 0, 0, 0], ["Mg", "4e", 0, 0.25, 0.6256], ["Sc", "4c", 0.25, 0.25, 0.25], ["S", "8h", 0, 0.0197, 0.2496], ["S", "8i", 0.246, 0.25, 0.0124]], "relaxed_in": "r²SCAN", "starting_structure": "a calculated one from the Alexandria database"}, "ground_state": {"method": "r²SCAN", "program": "dft", "energy_above_hull_meV_per_atom": 16, "magnetic_order": "none"}, "run_times": {"this_property": ["r²SCAN relaxation in a fixed cell for the elastic constants, 7 runs (14 atoms, 72 k-points): from 7 s (2 steps) to 18 s (4 steps) on 16 vCPUs (AMD EPYC), summing to 1.7 min."]}}